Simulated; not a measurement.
{"formula": "Nb5B6", "space_group": "Cmmm", "property": "surface energy and work function", "of": {"face": "(0 1 0)", "terminations": ["Nb, with B at 0.75 Å and B at 1.79 Å beneath it as cut", "Nb, with B at 0.74 Å and B at 1.70 Å beneath it as cut"]}, "method": {"name": "r²SCAN on a slab", "program": "dft", "known_error": "In our r²SCAN tests, work functions were 0.2 eV too low on average and up to 0.7 (37 faces of 16 crystals), and five elements' mean surface energies within 21% of measurement; compounds' are untested."}, "notes": ["The surface stress is rough: in our test on one face of a metal, it went from 0.8 to 1.9 N/m with the mesh and the thickness.", "The slab's two sides differ, so its energy and stress are their means, and any pair of numbers is in the order of the terminations.", "The slab is bare and stoichiometric. A learned potential (PET-OMat) chose its cut and starting positions, from which r²SCAN relaxed it, with its middle held. A reconstruction may have been missed, and no other thickness was tried."], "structure": {"cell": {"a": 3.155, "b": 22.804, "c": 3.304}, "sites": [["Nb", "2a", 0, 0, 0], ["Nb", "4i", 0, 0.3858, 0], ["Nb", "4j", 0, 0.1943, 0.5], ["B", "4i", 0, 0.2726, 0], ["B", "4j", 0, 0.0818, 0.5], ["B", "4j", 0, 0.4604, 0.5]], "relaxed_in": "r²SCAN", "starting_structure": "a calculated one from the Materials Project", "slab": {"atoms": 11, "thickness_A": 11.4, "surface_cell": {"a": 3.16, "b": 3.3, "gamma": 90.0}}}, "values": {"mean_surface_energy_J_per_m2": 3.37, "work_function_eV": [3.91, 3.94], "mean_tensile_surface_stress_averaged_over_directions_N_per_m": 5.5, "outer_atoms_move_out_from_slab_middle_A": [{"Nb": -0.01}, {"Nb": -0.06}]}, "ground_state": {"method": "r²SCAN", "program": "dft", "energy_above_hull_meV_per_atom": 0, "magnetic_order": "none"}, "notes_on_the_results": {"notes": ["The cut breaks 38.4 Nb–Nb (2.93 Å) and 19.2 Nb–B (2.57 to 2.58 Å) bonds per nm², for the two new faces together."]}, "run_times": {"this_property": ["The learned potential PET-OMat, first guess at the structure, which DFT may not use (11 atoms): 8 s on 4 vCPUs (AMD EPYC).", "The learned potential PET-OMat, screening and relaxations of candidate slabs, 3 runs (at most 112 atoms): from 30 s (1 face) to 3.5 min (15 faces) on 16 vCPUs, summing to 5.0 min.", "r²SCAN relaxation in a fixed cell, 5 runs (cell with vacuum): from 31 s (11 atoms, 132 k-points, 5 steps) to 20 min (88 atoms, 24 k-points, 8 steps) on 16 vCPUs (AMD EPYC), summing to 53 min.", "r²SCAN single point (11 atoms, 306 k-points, cell with vacuum): 17 s on 4 vCPUs (AMD EPYC).", "r²SCAN single point, 8 runs: from 15 s (11 atoms, 1,800 k-points) to 5.3 min (88 atoms, 54 k-points, cell with vacuum) on 16 vCPUs, summing to 16 min.", "Together these used 20 vCPU-hours.", "These runs were for 5 cuts of its faces together."]}}